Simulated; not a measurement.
{"formula": "Gd2CBr", "space_group": "P6_3/mmc", "property": "surface energy and work function", "of": {"face": "(1 0 -1 1)", "terminations": ["Br, with Gd at 0.55 Å and C at 1.31 Å beneath it as cut", "Gd, with C at 1.33 Å beneath it as cut"]}, "method": {"name": "r²SCAN on a slab", "program": "dft", "known_error": "In our r²SCAN tests on four faces of Fe and Ni, work functions were 0.25 to 1.0 eV too low, and Fe's mean surface energy matched measurement; other magnets' are untested."}, "notes": ["The slab was started in the crystal's magnetic order, and no other was tried at the face.", "The surface stress is rough: in our test on one face of a metal, it went from 0.8 to 1.9 N/m with the mesh and the thickness.", "The moments are sizes, for each element's outermost atoms, however deep those lie. Each is within a sphere whose radius is about 0.4 of its atom's shortest bond, so a change in that bond at the face changes the value by that alone.", "The cut isn't flat, but goes round some atoms.", "The cut breaks 9.1 Gd–Br (3.14 Å), 7.3 Gd–C (2.51 Å) and 7.3 Gd–Gd (3.36 Å) bonds per nm², for the two new faces together.", "The slab's two sides differ, so its energy and stress are their means, and any pair of numbers is in the order of the terminations.", "The slab is bare and stoichiometric. A learned potential (PET-OMat, with Tb for Gd) chose its cut and starting positions, from which r²SCAN relaxed it, with its middle held. A reconstruction may have been missed, and no other thickness was tried.", "The remaining notes are on the crystal's structure and ground state.", "r²SCAN can choose the wrong magnetic order in a metal."], "structure": {"cell": {"a": 3.733, "c": 14.295}, "sites": [["Gd", "4f", "1/3", "2/3", 0.5899], ["C", "2a", 0, 0, 0], ["Br", "2c", "1/3", "2/3", 0.25]], "relaxed_in": "r²SCAN", "starting_structure": "a calculated one from the Materials Project", "slab": {"atoms": 32, "thickness_A": 12.6, "surface_cell": {"a": 3.73, "b": 14.77, "gamma": 82.7}}}, "values": {"mean_surface_energy_J_per_m2": 1.04, "work_function_eV": [2.39, 3.04], "mean_tensile_surface_stress_averaged_over_directions_N_per_m": 1.0, "outer_atoms_move_out_from_slab_middle_A": [{"Br": 0.15}, {"Gd": -0.1}], "moment_within_spheres_of_topmost_atoms_μB": [{"Gd": 6.99}, {"Gd": 7.03}], "their_moment_within_spheres_in_the_crystal_μB": [{"Gd": 7.05}, {"Gd": 7.05}]}, "ground_state": {"method": "r²SCAN", "program": "dft", "energy_above_hull_meV_per_atom": 0, "magnetic_order": "ferromagnetic"}, "run_times": {"this_property": ["The learned potential PET-OMat, first guess at the structure, which DFT may not use (8 atoms): 7 s on 4 vCPUs (AMD EPYC).", "The learned potential PET-OMat, screening and relaxations of candidate slabs, 3 runs (at most 96 atoms): from 49 s (1 face) to 3.1 min (13 faces) on 16 vCPUs (AMD EPYC), summing to 4.9 min.", "r²SCAN relaxation in a fixed cell, 4 runs (spin-polarised, cell with vacuum, 6 steps): from 9 s (8 atoms, 100 k-points) to 2.5 min (32 atoms, 30 k-points) on 16 vCPUs, summing to 6.8 min.", "r²SCAN single point (8 atoms, 225 k-points, spin-polarised, cell with vacuum): 73 s on 4 vCPUs (Intel Xeon).", "r²SCAN single point, 7 runs (spin-polarised): from 21 s (8 atoms, 1,125 k-points) to 8.7 min (32 atoms, 60 k-points, cell with vacuum) on 16 vCPUs, summing to 18 min.", "Together these used 7.9 vCPU-hours.", "These runs were for 4 cuts of its faces together."]}}